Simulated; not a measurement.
{"formula": "KNaSO4", "space_group": "P-3m1", "property": "Seebeck coefficient against doping and temperature", "of": {"carriers": "holes"}, "method": {"name": "Boltzmann equation at a constant relaxation time, on r²SCAN's bands with spin–orbit coupling", "program": "The DFT code and BoltzTraP2 26.3.1", "known_error": "In our only tests with gaps over 1 eV in r²SCAN, on three oxides and TiCoSb, whose gaps reach 2.2 eV, it fell short of all 14 measured coefficients, typically by a third."}, "notes": ["BoltzTraP2 interpolated the bands from 71 k-points that symmetry leaves distinct, and misses further points near the edges by about 4 meV.", "Each mass is that of one parabolic band with as many holes and the same conductivity or Seebeck coefficient.", "The values without an axis are for grains of all orientations side by side.", "While one sign of carrier conducts, the coefficient depends on how the relaxation time changes with energy, and not on its length. The second set of values has scattering in proportion to the density of states, which in doped crystals missed measurements by more, nearly always falling short, and sometimes had the wrong sign.", "Doping only moves the Fermi level in the static crystal's bands, which is crude at 10²¹ per cm³. Phonon drag and polarons are left out, and whether the crystal can be so doped or so heated isn't calculated.", "The remaining notes are on the crystal's structure and ground state.", "A real form can lie above another if it is made at high pressure or temperature. DFT can also misrank two forms, as r²SCAN puts rutile above anatase, and hcp Co above bcc.", "The gap in r²SCAN is typically 20 to 30% too narrow, by our tests."], "caution": "Some of these results are doubtful; see the notes after them.", "structure": {"cell": {"a": 5.584, "c": 7.15}, "sites": [["K", "2d", "1/3", "2/3", 0.1629], ["Na", "1a", 0, 0, 0], ["Na", "1b", 0, 0, 0.5], ["S", "2d", "1/3", "2/3", 0.7175], ["O", "2d", "1/3", "2/3", 0.5139], ["O", "6i", 0.1888, 0.8112, 0.7912]], "relaxed_in": "r²SCAN", "starting_structure": "a calculated one from the Materials Project"}, "values": {"net_doping_per_cm3": [1e+18, 1e+19, 1e+20, 1e+21], "seebeck_coefficient_microvolt_per_K": {"300 K": [812, 614, 415, 217], "600 K": [867, 669, 471, 272], "900 K": [898, 700, 501, 303]}, "seebeck_coefficient_with_scattering_by_density_of_states_microvolt_per_K": {"300 K": [788, 590, 392, 198], "600 K": [852, 654, 456, 258], "900 K": [891, 692, 494, 296]}, "seebeck_coefficient_by_axis_microvolt_per_K": {"a": {"300 K": [815, 616, 418, 219], "600 K": [871, 673, 475, 276], "900 K": [904, 706, 508, 309]}, "c": {"300 K": [807, 608, 410, 211], "600 K": [859, 661, 462, 264], "900 K": [883, 685, 486, 287]}}, "conductivity_over_relaxation_time_1e18_per_ohm_m_s": {"300 K": [0.0046, 0.046, 0.46, 4.4], "600 K": [0.0031, 0.031, 0.31, 3.0], "900 K": [0.0024, 0.024, 0.23, 2.3]}, "conductivity_over_relaxation_time_by_axis_1e18_per_ohm_m_s": {"a": {"300 K": [0.0046, 0.046, 0.46, 4.3], "600 K": [0.0032, 0.032, 0.32, 3.1], "900 K": [0.0024, 0.024, 0.24, 2.4]}, "c": {"300 K": [0.0048, 0.048, 0.47, 4.5], "600 K": [0.0031, 0.031, 0.31, 2.9], "900 K": [0.0022, 0.022, 0.22, 2.1]}}, "fermi_level_below_the_valence_band_top_eV": {"300 K": [-0.19, -0.13, -0.07, -0.01], "600 K": [-0.43, -0.32, -0.2, -0.07], "900 K": [-0.69, -0.51, -0.34, -0.15]}, "conductivity_mass_in_electron_masses": {"300 K": [6.1, 6.1, 6.1, 6.4], "600 K": [9.0, 9.0, 9.0, 9.3], "900 K": [12, 12, 12, 12]}, "seebeck_mass_in_electron_masses": {"300 K": [12, 12, 12, 11], "600 K": [9.0, 9.0, 9.0, 8.8], "900 K": [7.6, 7.6, 7.6, 7.5]}, "highest_power_factor_over_relaxation_time_1e10_W_per_m_K2_s": {"300 K": 21, "600 K": 22, "900 K": 21}, "doping_at_that_power_factor_per_cm3": {"300 K": 1e+21, "600 K": 1e+21, "900 K": 1e+21}, "seebeck_coefficient_at_that_power_factor_microvolt_per_K": {"300 K": 217, "600 K": 272, "900 K": 303}, "gap_of_these_bands_eV": 6.12}, "ground_state": {"method": "r²SCAN", "program": "dft", "energy_above_hull_meV_per_atom": 34, "magnetic_order": "none"}, "notes_on_the_results": {"notes": ["The holes are so heavy that they may hop rather than move in bands, which the calculation assumes.", "The bands have a gap of 6.12 eV, against a gap of 6.12 eV without spin–orbit coupling.", "Within 0.3 eV of their top, the valence bands have maxima at M (3 valleys), at A (one valley, 0.03 eV lower), at A (one valley, 0.07 eV lower), at Γ (one valley, shared by 2 bands, 0.13 eV lower) and further off at other points. Valleys with a barrier of under 15 meV between them count as one.", "The highest power factor is sought among the dopings of 10¹⁷ to 10²¹ per cm³ that give the coefficient the carriers' own sign, and leave the Fermi level within 0.5 eV of the gap. At 300, 600 and 900 K it is still rising at one of those limits.", "The remaining notes are on the crystal's structure and ground state.", "Another structure of this formula, one from the Materials Project in space group P3m1, lies 20 meV per atom below the crystal."]}, "run_times": {"this_property": ["r²SCAN+SOC single point with band energies, 3 runs (14 atoms, 4×4×4 k-mesh): from 7 s (bands at 3 k-points) to 33 s (bands at 69 k-points) on 16 vCPUs (Intel Xeon), summing to 58 s.", "BoltzTraP2, band interpolation and Boltzmann transport (14 atoms, 7 bands, 71 irreducible k-points): 4 s on 4 vCPUs (AMD EPYC).", "BoltzTraP2, band interpolation and search for valleys (14 atoms, 7 bands, 71 irreducible k-points): 2 s on 4 vCPUs (AMD EPYC).", "Together these used 16 vCPU-minutes."]}}